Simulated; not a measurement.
{"formula": "RuGa3", "space_group": "P4_2/mnm", "property": "point defect", "of": {"defect": "Ga vacancy", "site": ["Ga", "4c", 0, 0.5, 0]}, "method": {"name": "HSE06 supercell at one k-point, with the atoms held where r²SCAN left them after a search in PBEsol, and corrected for its size", "program": "VASP 6.6.1, with our DFT code for the band gap and the permittivities, and pydefect 0.10.1 for the correction", "known_error": "This sort of defect wasn't checked systematically, but donors' levels deeper than 0.1 eV were 0.3 eV from measured ones on average, and anion vacancies' 0.5 eV."}, "notes": ["The remaining notes are on the crystal's structure and ground state.", "In an intermetallic compound, boride, carbide or silicide of a transition metal, the gap in r²SCAN can be too wide as well as too narrow."], "caution": "Some of these results are doubtful; see the notes after them.", "structure": {"cell": {"a": 6.461, "c": 6.727}, "sites": [["Ru", "4f", 0.1598, 0.1598, 0], ["Ga", "4c", 0, 0.5, 0], ["Ga", "8j", 0.3455, 0.3455, 0.2655]], "relaxed_in": "r²SCAN", "starting_structure": "a measured one from the Crystallography Open Database"}, "values": {"host_band_gap_eV": 0.8}, "ground_state": {"method": "r²SCAN", "program": "our DFT code", "energy_above_hull_meV_per_atom": 0, "magnetic_order": "none"}, "notes_on_the_results": {"notes": ["Charges from +3 to −3 were calculated, in a supercell of 64 atoms whose images lie 11.3 Å apart. There, at one mean-value k-point, away from Γ, VASP relaxed 15 defect structures with PBEsol, and then, with r²SCAN, the best at each charge that the defect held. A relaxation stops, often at its first step in the second functional, once it is predicted to gain under 4 meV more in the first or 8 meV in the second, and that gain is counted. One that runs out of steps may have up to 50 meV left. The size correction (after Kumagai and Oba) uses a static permittivity of 31 to 40 by axis. Of two sites it is on the one that is lowest at a charge of +1, by 0.26 eV in PBEsol. Its other charges were started only there, and on another site its levels may differ.", "VASP then ran HSE06 on three of the defect's structures and on the perfect cell, with the atoms held. Those are the states that were stable in r²SCAN or might become so, and the hybrid hasn't tested any other charge. The valence-band top is the perfect cell's highest level, moved by r²SCAN's step from its k-point to the true top, and the gap of 0.8 eV is HSE06's by our DFT code.", "As the Fermi level rises through the gap, the defect's charge seems to go from +1 to −1, then −3. (+1/−1) isn't settled: at a charge of 0, not every starting structure settled in the search for a distortion that traps its hole. Whatever that state's energy, the charges +1 and −1 cross 0.37 eV above the valence-band top and 0.43 eV below the conduction-band bottom, so the acceptor level is at least that deep. The charge of +1 may not be stable at all, since the state at a charge of 0 may lie lower. (−1/−3) isn't settled: at a charge of −2, its hole might trap itself in so polar a crystal, and no distortion that would trap it was calculated. Whatever that state's energy, the charges −1 and −3 cross 0.58 eV above the valence-band top and 0.22 eV below the conduction-band bottom. The charge of −1 may not be stable at all, since the state at a charge of −2 may lie lower.", "Counting from the valence-band top, the study from r²SCAN's energies, in the same gap, has (+1/−1) unsettled at 0.30 eV; (−1/−3) unsettled at 0.57 eV. Not all of that study's levels are settled.", "At a charge of +1, its 2 nearest Ru (at first 2.43 Å away) move by under 0.05 Å on average, and its 4 nearest Ga (at first 2.91 Å away) move by under 0.05 Å on average. At a charge of −1, its 2 nearest Ru (at first 2.43 Å away) move about 0.15 Å outwards, and its 4 nearest Ga (at first 2.91 Å away) move about 0.1 Å inwards. At a charge of −3, its 2 nearest Ru (at first 2.43 Å away) move about 0.15 Å outwards, and its 4 nearest Ga (at first 2.91 Å away) move about 0.25 Å inwards.", "This method has missed carriers that trap themselves on low-spin Co in its oxides, so it may miss one on Ru here, and a level near a band edge may in truth be deeper. Not every starting structure settled in the search for a distortion that traps a hole at a charge of −1, so a lower state at a charge of 0 may have been missed."]}, "run_times": {"this_property": ["Our DFT code, r²SCAN single point (16 atoms, 36 k-points): 17 s on 4 vCPUs (Intel Xeon).", "Our DFT code, HSE06 single point with band energies (16 atoms, 54 k-points, bands at 5 k-points): 3.5 min on 16 vCPUs (Intel Xeon).", "Our DFT code, r²SCAN single point with band energies (16 atoms, 5×5×5 k-mesh, bands at 4 k-points): 21 s on 4 vCPUs (Intel Xeon Platinum 8259CL).", "Our DFT code, r²SCAN DFPT Γ-point phonons, permittivity and Born charges with their ground state (16 atoms, 5×5×5 k-mesh, further k-points of its own for the field's response): 2.9 min on 16 vCPUs (AMD EPYC).", "pydefect, finite-size charge corrections, 20 runs: 1 to 3 s each on 4 vCPUs (AMD EPYC), summing to 47 s.", "Its runs, timed or not, include those on the perfect crystal, and the semilocal search for the defect's structures."]}}